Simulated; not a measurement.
{"formula": "Sc2Rh5SiB2", "space_group": "P4/mbm", "property": "vacancy", "of": {"defect": "Sc vacancy", "charge": 0}, "method": {"name": "r²SCAN supercell, relaxed in a fixed cell", "program": "dft", "known_error": "In 25 pure metals the vacancy's energy was 0.3 eV from the measured one on average and up to 1.1 eV off; no alloy or metallic compound was checked, and of magnetic compounds only two oxides, whose O vacancies were 0.3 and 0.9 eV too high."}, "notes": ["It is in a supercell of 60 atoms that repeats every 9.3 Å.", "In the compound the chemical potential of Sc is at most its element's, and wherever it is lower, the vacancy costs less by as much."], "caution": "Some of these results are doubtful; see the notes after them.", "values": {"formation_energy_with_its_atom_put_in_its_element_eV": 3.51, "the_same_with_no_atom_moved_eV": 3.78, "element_as": "hcp Sc (space group P6_3/mmc, ferromagnetic in r²SCAN, unlike the real metal; the moments lower that metal by about 40 meV per Sc atom)", "change_of_net_moment_muB": 0.0}, "structure": {"cell": {"a": 9.106, "c": 3.105}, "sites": [["Sc", "4g", 0.1745, 0.6745, 0], ["Rh", "2c", 0, 0.5, 0.5], ["Rh", "8j", 0.071, 0.2123, 0.5], ["Si", "2a", 0, 0, 0], ["B", "4g", 0.3759, 0.8759, 0]], "relaxed_in": "r²SCAN", "starting_structure": "a calculated one from the Materials Cloud three-dimensional crystals database, as copied in the data set Massive Atomic Diversity"}, "ground_state": {"method": "r²SCAN", "program": "dft", "energy_above_hull_meV_per_atom": 0, "magnetic_order": "none"}, "notes_on_the_results": {"notes": ["The energy with no atom moved is rough, since it adds the gain by relaxing as found on the relaxation's coarser k-points.", "Relaxing moves the nearest atoms: 3 B by 0.04 Å inwards on average; 10 Rh by 0.01 Å inwards on average; 2 Sc by 0.13 Å inwards.", "The final run's finer k-points lowered the vacancy's energy by 0.11 eV, which is included. A learned potential (PET-OMat) gave DFT its first guess, and found no other low minimum by pushing the atoms around this vacancy."]}, "run_times": {"this_property": ["The learned potential PET-OMat, relaxations of a supercell with a vacancy (59 atoms, 1 defect position): 34 s on 16 vCPUs (AMD EPYC).", "r²SCAN relaxation in a fixed cell, 2 runs (24 k-points, 4 steps): 41 s (59 atoms) and 41 s (60 atoms) on 16 vCPUs (AMD EPYC).", "r²SCAN single point, 5 runs: from 23 s (59 atoms, 24 k-points) to 3.0 min (59 atoms, 224 k-points) on 16 vCPUs (AMD EPYC), summing to 5.7 min.", "r²SCAN single point (20 atoms, 72 k-points): 20 s on 4 vCPUs (AMD EPYC).", "Together these used 2.1 vCPU-hours.", "Its runs, timed or not, include those on the perfect crystal, but not any shared ones behind its element's energy."]}}